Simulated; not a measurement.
{"formula": "AgIrS2", "space_group": "R-3m", "property": "spin–orbit splittings at the band edges", "method": {"name": "r²SCAN with spin–orbit coupling", "program": "dft", "known_error": "In our tests on 11 semiconductors with no atom heavier than tellurium, r²SCAN's split-off energies were typically 5% under the measured ones (in Carrier and Wei, arXiv:cond-mat/0403409), while its gaps are usually too narrow, and its spin splittings have had only one test against measurement (Sakano et al., arXiv:1205.3005)."}, "notes": ["The bands, and so the gap, were made self-consistent with spin–orbit coupling, with no atom moved.", "The crystal has an inversion, which with time reversal keeps every level twofold, so no band's spins are split.", "Coordinates of k are in the reciprocal axes of the conventional cell.", "The remaining notes are on the crystal's structure and ground state.", "r²SCAN puts Cu's and Ag's filled d levels too high, so such a compound's gap is typically 0.6 to 1.1 eV too narrow, and can close."], "values": {"r²SCAN_gap_without_the_coupling_eV": 1.07, "r²SCAN_gap_with_the_coupling_eV": 1.09, "valence_top_at": "near k = (0.01, 0.19, 1.3)", "conduction_bottom_at": "near k = (0, 0.3, 0.9)", "valence_spin_splitting_meV": 0, "valence_spin_splitting_coefficient_α_eV_Å": 0, "conduction_spin_splitting_meV": 0, "conduction_spin_splitting_coefficient_α_eV_Å": 0}, "structure": {"cell": {"a": 3.571, "c": 21.307}, "sites": [["Ag", "3a", 0, 0, 0], ["Ir", "3b", 0, 0, 0.5], ["S", "6c", 0, 0, 0.1117]], "relaxed_in": "r²SCAN", "starting_structure": "a calculated one from the Alexandria database"}, "ground_state": {"method": "r²SCAN", "program": "dft", "energy_above_hull_meV_per_atom": 0, "magnetic_order": "none"}, "notes_on_the_results": {"notes": ["Without the coupling, neither edge is a threefold level that lies clear of the other bands, so no split-off energy is given."]}, "run_times": {"this_property": ["r²SCAN+SOC single point with band energies (4 atoms, 196 k-points, with a search for the band edges over many further k-points): 5 s on 16 vCPUs (AMD EPYC)."]}}